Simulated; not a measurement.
{"formula": "Zr2CuGe4", "space_group": "Cmcm", "property": "Raman spectrum", "method": {"name": "harmonic modes at Γ, from force constants by perturbation theory in r²SCAN", "program": "The DFT code, with our own scripts for the modes and their symmetries", "known_error": "In our tests on 8 metals, half of 23 measured Raman lines were met within 2.1%, but three were 13 to 15% off."}, "notes": ["Only a few kinds of bond are examined in naming a mode's motion, so it may also stretch others.", "The lines' areas aren't calculated.", "The k-points can move a metal's low modes far: in our tests a denser mesh raised one by half in one metal, and made a large imaginary one real in another."], "caution": "Some of these results are doubtful; see the notes after them.", "values": {"lines_allowed_by_symmetry": 21, "strongest_line_cm-1": null, "strongest_line_percent_of_area": null, "strongest_line_efficiency_1e-9_per_cm_per_sr": null, "total_efficiency_1e-9_per_cm_per_sr": null, "lines": [{"frequency_cm-1": 62, "symmetry": "B1g", "kinetic_energy_and_motion": "Ge 72%, Zr 27%"}, {"frequency_cm-1": 63, "symmetry": "B3g", "kinetic_energy_and_motion": "Ge 70%, Zr 29%"}, {"frequency_cm-1": 94, "symmetry": "Ag", "kinetic_energy_and_motion": "Ge 57%, Zr 43%"}, {"frequency_cm-1": 106, "symmetry": "B1g", "kinetic_energy_and_motion": "Ge 49%, Zr 45%"}, {"frequency_cm-1": 111, "symmetry": "B3g", "kinetic_energy_and_motion": "Ge 44%, Zr 43%"}, {"frequency_cm-1": 115, "symmetry": "B1g", "kinetic_energy_and_motion": "Ge 70%, Zr 21%"}, {"frequency_cm-1": 119, "symmetry": "B3g", "kinetic_energy_and_motion": "Ge 52%, Zr 46%"}, {"frequency_cm-1": 159, "symmetry": "Ag", "kinetic_energy_and_motion": "Ge 96%"}, {"frequency_cm-1": 162, "symmetry": "B1g", "kinetic_energy_and_motion": "Ge 91%; stretches Ge–Ge"}, {"frequency_cm-1": 167, "symmetry": "B3g", "kinetic_energy_and_motion": "Ge 84%; stretches Ge–Ge"}, {"frequency_cm-1": 167, "symmetry": "Ag", "kinetic_energy_and_motion": "Cu 92%; stretches Cu–Ge"}, {"frequency_cm-1": 172, "symmetry": "Ag", "kinetic_energy_and_motion": "Ge 88%; stretches Cu–Ge"}, {"frequency_cm-1": 174, "symmetry": "B1g", "kinetic_energy_and_motion": "Cu 55%, Zr 33%"}, {"frequency_cm-1": 175, "symmetry": "B3g", "kinetic_energy_and_motion": "Cu 49%, Zr 31%, Ge 20%"}, {"frequency_cm-1": 179, "symmetry": "Ag", "kinetic_energy_and_motion": "Ge 83%, Zr 17%; stretches Ge–Ge"}, {"frequency_cm-1": 194, "symmetry": "Ag", "kinetic_energy_and_motion": "Zr 81%, Ge 19%"}, {"frequency_cm-1": 221, "symmetry": "Ag", "kinetic_energy_and_motion": "Zr 51%, Ge 49%"}, {"frequency_cm-1": 233, "symmetry": "B1g", "kinetic_energy_and_motion": "Zr 52%, Ge 48%"}, {"frequency_cm-1": 246, "symmetry": "B1g", "kinetic_energy_and_motion": "Ge 57%, Cu 23%, Zr 20%; stretches Cu–Ge"}, {"frequency_cm-1": 247, "symmetry": "B3g", "kinetic_energy_and_motion": "Ge 57%, Cu 23%, Zr 20%; stretches Cu–Ge"}, {"frequency_cm-1": 258, "symmetry": "B3g", "kinetic_energy_and_motion": "Ge 73%, Zr 27%; stretches Ge–Ge"}], "optical_modes_by_where_symmetry_allows_them": {"Raman": "7Ag + 7B1g + 7B3g", "infrared": "6B1u + 6B2u + 6B3u"}}, "structure": {"cell": {"a": 3.798, "b": 33.625, "c": 3.776}, "sites": [["Zr", "4c", 0, 0.0479, 0.25], ["Zr", "4c", 0, 0.322, 0.25], ["Cu", "4c", 0, 0.7499, 0.25], ["Ge", "4c", 0, 0.2035, 0.25], ["Ge", "4c", 0, 0.4737, 0.25], ["Ge", "4c", 0, 0.6133, 0.25], ["Ge", "4c", 0, 0.8864, 0.25]], "relaxed_in": "r²SCAN", "starting_structure": "a calculated one from the Materials Project"}, "ground_state": {"method": "r²SCAN", "program": "dft", "energy_above_hull_meV_per_atom": 0, "magnetic_order": "none"}, "notes_on_the_results": {"notes": ["In r²SCAN the crystal has no gap, so any laser would be in resonance.", "A separate calculation of its harmonic spectrum, by frozen waves, found no imaginary mode at its own wavevectors."]}, "run_times": {"this_property": ["r²SCAN DFPT Γ-point phonons with their ground state (14 atoms, 400 k-points): 60 min on 16 vCPUs (AMD EPYC)."]}}